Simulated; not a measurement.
{"material": "amorphous SiO₂/largely crystalline HfO₂ with an oxide layer of 50% Ba and 50% In", "family": "dipole layers between amorphous silica and largely crystalline hafnia", "design": {"dopant": "In", "codopant": "Ba", "share": 50}, "added_cations_1e14_per_cm2": {"Ba": 3.63, "In": 3.63}, "method": "Learned potentials made this structure. NEP89 quenched the two films, and PET-MAD relaxed them, and then, with every mass set to 25 u, melted the middle of the stack at 5000 K, held it at 3200 K for 4.5 ps, cooled it to 1400 K in 9 ps and then to 100 K, and relaxed it. r²SCAN at 500 eV (PAW, Γ point, dipole correction) then relaxed it for up to 12 steps, towards 0.12 eV/Å. Atoms tagged 0 stayed where the potentials put them, and those tagged 2 moved as one body. The undoped stacks' and crystalline oxides' values were calculated beforehand in the DFT code, with the same PAW files. A threshold shift is the vacuum step of a blank, which is the same stack with a layer of HfO₂, less this stack's.", "check_against_measurements": "This method missed its check: for six elements, differences between mean shifts were 0.32 V off, where 0.25 was allowed and predicting no change gives 0.44. That supports a large change's direction, and not its size. The other quantities are unchecked. No measured shift was compared for Ba. No measured shift was compared for In.", "limits": "There is no silicon channel, gate metal or fixed charge, and the layer was put at the interface by hand. The potentials have no explicit long-range electrostatics. PET-MAD's energies favour large dipoles more than r²SCAN's do, so it probably exaggerates differences between layers. The slab's free faces can set its gap. The melt's height is fixed by an assumed volume for each oxide, which the added thickness mostly repeats.", "note": "This is one small glass. Its step scatters from glass to glass by 0.6 to 1.2 V, depending on the layer, so only the mean of many is a prediction. A state's shares are as the DFT code divides it among the atoms, and another division would give other shares.", "zero_of_the_shifts": "The blank only adds HfO₂ to HfO₂, which should shift nothing, yet its vacuum step lies 0.26 ± 0.05 V from that of the stack with no layer, for an unknown cause. So the zero of these shifts is unsure by about that much, and those from the blank were mostly more negative than the measured ones.", "threshold_shift_of_all_cells_V": {"mean": -0.942, "standard_error": 0.076, "cells": 127, "mean_from_the_stack_with_no_layer": -0.672}, "r2SCAN": {"vacuum_step_hafnia_less_silica_eV": -2.315, "slab_gap_eV": 3.248, "highest_filled_state_shares": {"Si": 0.04, "O": 0.92, "Hf": 0.0, "Ba": 0.04, "In": 0.0}, "lowest_empty_state_shares": {"Si": 0.02, "O": 0.52, "Hf": 0.18, "Ba": 0.02, "In": 0.25}, "threshold_shift_V": 0.621, "largest_force_left_eV_per_angstrom": 0.115, "dopants": {"Ba": {"effective_coordination_number": 5.11, "oxygen_bond_angstrom": 2.678, "share_of_its_oxygens_on_Si": 0.62, "share_of_its_oxygens_on_Hf": 0.5}, "In": {"effective_coordination_number": 4.46, "oxygen_bond_angstrom": 2.09, "share_of_its_oxygens_on_Si": 0.58, "share_of_its_oxygens_on_Hf": 0.42}}, "Si_O_Si_bridges": 39, "oxygens_on_one_Si": 18, "O_O_bonds": 0}, "structure_from_the_learned_potentials": {"cell_angstrom": [10.5, 10.5, 29.0], "elements": "Si O O O O O Si O O O O O Si Si O Si O O O Si O O O Si O Si Si Si O O Si Si O Si Si Si O O O Si Si O Si O O Si O O O O O Si O Si O O O O Si O Si O Si O O O O O O O O O O O O O O O Hf Hf O O O O O Hf Hf Hf Hf O O O O O O O Hf O Hf Hf O Hf O Hf Hf O O O O O Hf O O O O O O Hf O O O Hf O O Hf Hf O Hf O O Hf O Hf Hf O Hf O O O O O O Hf Hf O Ba O O O Ba In In O O O O In Ba O O Ba In", "tags": "110111110011111110000100100001110110001000001000001010101010001011100111111222121221212111212211212222212221112112122112121111122212212211122211111111111111111111", "positions_angstrom": [[9.503, 2.905, 11.314], [3.687, 7.255, 12.322], [5.498, 1.942, 7.606], [5.286, 6.224, 10.69], [7.072, 5.299, 16.337], [2.641, 5.828, 10.429], [1.912, 6.203, 9.063], [10.459, 2.521, 12.59], [8.62, 5.064, 6.506], [3.021, 6.167, 7.812], [2.539, 1.015, 11.904], [2.559, 8.833, 16.517], [3.92, 5.88, 11.418], [6.305, 5.541, 14.903], [7.872, 8.632, 14.967], [7.264, 8.807, 19.387], [9.853, 7.094, 10.718], [2.45, 4.68, 5.603], [6.457, 4.384, 7.835], [3.416, 8.642, 6.067], [3.221, 0.674, 7.246], [8.401, 5.819, 8.982], [1.993, 8.897, 6.863], [6.089, 3.212, 6.784], [1.859, 6.987, 14.345], [8.752, 9.887, 7.128], [2.376, 6.126, 6.298], [6.188, 8.374, 7.618], [5.011, 3.895, 5.78], [3.942, 1.639, 9.735], [4.604, 3.455, 13.268], [4.004, 1.099, 11.319], [9.232, 0.253, 5.829], [9.707, 5.667, 9.922], [10.206, 8.188, 11.849], [0.744, 7.982, 7.39], [3.233, 3.182, 7.599], [9.786, 8.64, 7.301], [1.241, 7.695, 8.916], [7.53, 5.58, 7.622], [8.826, 3.444, 6.407], [0.48, 1.343, 7.446], [0.002, 1.269, 5.887], [3.533, 9.895, 5.037], [9.823, 9.741, 11.561], [3.462, 3.5, 5.999], [7.404, 2.807, 5.936], [4.726, 8.61, 7.0], [8.807, 0.345, 8.448], [3.287, 2.171, 5.093], [7.301, 6.287, 13.859], [3.953, 1.818, 8.148], [8.008, 2.471, 11.468], [2.821, 0.724, 5.64], [4.875, 2.216, 12.232], [9.991, 2.781, 5.48], [4.852, 10.229, 11.296], [9.069, 2.975, 7.949], [2.495, 7.951, 13.211], [6.768, 6.92, 7.2], [9.789, 1.638, 8.506], [0.836, 6.633, 6.459], [7.83, 7.807, 13.582], [7.237, 9.408, 6.954], [5.066, 6.558, 15.204], [10.181, 1.958, 10.041], [9.653, 4.5, 11.019], [3.229, 7.18, 5.386], [1.272, 0.677, 5.126], [0.548, 5.31, 9.025], [5.852, 4.123, 14.158], [6.223, 8.693, 9.19], [2.484, 1.731, 16.558], [8.832, 5.349, 20.236], [8.822, 1.808, 20.312], [9.954, 5.294, 23.914], [1.897, 5.299, 23.953], [7.465, 3.551, 22.145], [2.298, 1.731, 18.594], [0.749, 0.044, 23.534], [9.131, 0.44, 18.109], [9.991, 3.543, 21.957], [1.898, 8.793, 23.953], [6.858, 7.459, 18.564], [4.699, 5.305, 23.895], [10.252, 0.084, 19.748], [3.329, 8.798, 22.419], [10.154, 3.533, 19.829], [2.292, 5.092, 18.542], [3.607, 3.029, 14.476], [4.7, 1.805, 23.897], [0.761, 8.776, 20.02], [9.991, 7.045, 21.957], [4.74, 7.05, 21.937], [0.837, 1.771, 20.084], [6.736, 10.167, 18.608], [8.582, 5.301, 22.441], [1.065, 3.458, 18.292], [8.582, 1.801, 22.441], [0.749, 7.046, 23.536], [7.467, 7.053, 22.146], [5.99, 0.053, 23.529], [4.699, 8.802, 23.893], [2.755, 10.492, 15.366], [0.751, 3.545, 23.536], [2.211, 0.045, 22.135], [4.739, 3.548, 21.94], [3.804, 0.031, 18.371], [1.441, 7.006, 18.382], [3.683, 5.308, 20.209], [5.992, 3.552, 23.528], [8.686, 3.548, 18.314], [3.606, 8.746, 20.295], [7.139, 5.303, 23.958], [3.62, 1.78, 20.281], [2.214, 3.548, 22.138], [9.954, 8.801, 23.913], [2.406, 8.808, 18.658], [6.185, 1.794, 20.066], [1.901, 1.794, 23.953], [6.128, 5.148, 19.422], [5.992, 7.053, 23.525], [6.095, 2.615, 17.643], [3.23, 9.208, 13.878], [5.038, 6.941, 19.804], [7.813, 5.454, 18.198], [3.681, 3.45, 18.297], [3.33, 1.798, 22.421], [7.142, 1.804, 23.963], [7.463, 0.054, 22.147], [5.023, 3.455, 19.775], [7.139, 8.804, 23.959], [3.33, 5.3, 22.421], [5.012, 0.081, 19.919], [2.211, 7.048, 22.134], [8.581, 8.804, 22.44], [8.709, 8.838, 20.117], [1.303, 8.323, 12.17], [2.332, 5.098, 16.554], [4.738, 0.051, 21.94], [9.959, 1.795, 23.91], [9.99, 0.041, 21.954], [10.343, 6.93, 19.776], [7.681, 1.725, 18.584], [6.064, 8.754, 20.476], [5.806, 8.972, 16.245], [4.679, 0.555, 15.476], [1.242, 10.48, 18.292], [7.022, 8.52, 12.388], [7.414, 0.283, 10.825], [5.451, 8.24, 11.052], [0.675, 0.568, 12.458], [3.864, 4.614, 12.401], [4.014, 7.219, 18.135], [9.451, 7.695, 13.219], [0.875, 5.207, 20.082], [4.55, 2.465, 16.284], [10.221, 8.459, 15.884], [0.955, 0.312, 14.525], [9.338, 6.725, 18.02], [1.12, 3.382, 14.939], [3.176, 6.816, 15.962]]}, "structure_after_r2SCAN": {"cell_angstrom": [10.5, 10.5, 29.0], "elements": "Si O O O O O Si O O O O O Si Si O Si O O O Si O O O Si O Si Si Si O O Si Si O Si Si Si O O O Si Si O Si O O Si O O O O O Si O Si O O O O Si O Si O Si O O O O O O O O O O O O O O O Hf Hf O O O O O Hf Hf Hf Hf O O O O O O O Hf O Hf Hf O Hf O Hf Hf O O O O O Hf O O O O O O Hf O O O Hf O O Hf Hf O Hf O O Hf O Hf Hf O Hf O O O O O O Hf Hf O Ba O O O Ba In In O O O O In Ba O O Ba In", "tags": "110111110011111110000100100001110110001000001000001010101010001011100111111222121221212111212211212222212221112112122112121111122212212211122211111111111111111111", "positions_angstrom": [[9.457, 2.781, 11.282], [3.617, 7.046, 12.18], [5.498, 1.942, 7.606], [5.172, 6.038, 10.497], [6.843, 4.878, 16.143], [2.503, 5.648, 10.367], [1.848, 6.126, 9.0], [10.378, 2.326, 12.556], [8.62, 5.064, 6.506], [3.021, 6.167, 7.812], [2.413, 0.776, 11.768], [2.163, 8.384, 16.338], [3.838, 5.668, 11.265], [6.13, 5.223, 14.72], [7.639, 8.362, 14.816], [6.781, 8.351, 19.151], [9.873, 6.924, 10.672], [2.45, 4.68, 5.603], [6.457, 4.384, 7.835], [3.416, 8.642, 6.067], [3.221, 0.674, 7.246], [8.358, 5.766, 9.0], [1.993, 8.897, 6.863], [6.089, 3.212, 6.784], [1.754, 6.6, 14.1], [8.752, 9.887, 7.128], [2.376, 6.126, 6.298], [6.188, 8.374, 7.618], [5.011, 3.895, 5.78], [3.923, 1.563, 9.721], [4.42, 3.227, 13.152], [3.895, 0.887, 11.242], [9.232, 0.253, 5.829], [9.693, 5.53, 9.861], [10.122, 8.014, 11.804], [0.744, 7.982, 7.39], [3.233, 3.182, 7.599], [9.786, 8.64, 7.301], [1.215, 7.638, 8.913], [7.53, 5.58, 7.622], [8.826, 3.444, 6.407], [0.48, 1.343, 7.446], [0.002, 1.269, 5.887], [3.533, 9.895, 5.037], [9.674, 9.541, 11.486], [3.462, 3.5, 5.999], [7.404, 2.807, 5.936], [4.726, 8.61, 7.0], [8.807, 0.345, 8.448], [3.287, 2.171, 5.093], [7.17, 6.003, 13.738], [3.953, 1.818, 8.148], [7.955, 2.367, 11.416], [2.821, 0.724, 5.64], [4.744, 1.933, 12.228], [9.991, 2.781, 5.48], [4.731, 10.017, 11.198], [9.069, 2.975, 7.949], [2.412, 7.676, 13.096], [6.768, 6.92, 7.2], [9.789, 1.638, 8.506], [0.836, 6.633, 6.459], [7.686, 7.528, 13.436], [7.237, 9.408, 6.954], [4.869, 6.206, 15.04], [10.196, 1.872, 10.041], [9.652, 4.359, 10.957], [3.229, 7.18, 5.386], [1.272, 0.677, 5.126], [0.489, 5.224, 8.896], [5.715, 3.82, 13.979], [6.236, 8.658, 9.187], [2.063, 1.388, 16.348], [8.372, 4.884, 20.034], [8.353, 1.322, 20.088], [9.465, 4.819, 23.683], [1.408, 4.825, 23.722], [6.976, 3.077, 21.914], [1.83, 1.287, 18.368], [0.26, -0.431, 23.303], [8.643, -0.022, 17.866], [9.502, 3.068, 21.726], [1.409, 8.318, 23.723], [6.393, 6.997, 18.34], [4.21, 4.831, 23.664], [9.771, -0.373, 19.503], [2.84, 8.323, 22.188], [9.71, 3.08, 19.605], [1.844, 4.664, 18.354], [3.347, 2.933, 14.34], [4.211, 1.33, 23.666], [0.291, 8.346, 19.798], [9.502, 6.571, 21.726], [4.251, 6.575, 21.706], [0.366, 1.314, 19.843], [6.245, 9.712, 18.381], [8.093, 4.826, 22.21], [0.608, 3.035, 18.059], [8.092, 1.326, 22.21], [0.26, 6.571, 23.305], [6.978, 6.578, 21.915], [5.501, -0.421, 23.298], [4.21, 8.328, 23.662], [2.444, 10.113, 15.294], [0.262, 3.07, 23.305], [1.722, -0.429, 21.905], [4.25, 3.074, 21.71], [3.32, -0.402, 18.135], [0.982, 6.561, 18.206], [3.218, 4.853, 19.994], [5.502, 3.078, 23.298], [8.241, 3.081, 18.133], [3.14, 8.304, 20.071], [6.65, 4.828, 23.727], [3.15, 1.32, 20.047], [1.724, 3.074, 21.908], [9.465, 8.327, 23.682], [1.947, 8.354, 18.443], [5.724, 1.306, 19.879], [1.412, 1.32, 23.722], [5.675, 4.704, 19.25], [5.502, 6.578, 23.295], [5.633, 2.306, 17.565], [3.176, 8.855, 13.879], [4.592, 6.475, 19.592], [7.384, 5.003, 18.046], [3.215, 3.015, 18.097], [2.842, 1.323, 22.191], [6.653, 1.33, 23.732], [6.974, -0.42, 21.916], [4.587, 2.987, 19.544], [6.65, 8.33, 23.728], [2.84, 4.826, 22.19], [4.53, -0.387, 19.69], [1.722, 6.574, 21.903], [8.092, 8.329, 22.209], [8.224, 8.392, 19.886], [1.215, 8.209, 12.132], [1.985, 4.742, 16.386], [4.249, -0.424, 21.709], [9.47, 1.32, 23.679], [9.5, -0.433, 21.723], [9.891, 6.48, 19.575], [7.215, 1.279, 18.394], [5.601, 8.294, 20.261], [5.502, 8.686, 15.901], [4.336, 0.316, 15.387], [0.762, 10.029, 18.027], [6.908, 8.237, 12.236], [7.299, 0.158, 10.804], [5.323, 8.042, 10.917], [0.553, 0.362, 12.303], [3.801, 4.375, 12.198], [3.561, 6.761, 17.942], [9.325, 7.466, 13.139], [0.413, 4.749, 19.888], [4.122, 2.226, 16.129], [9.924, 8.177, 15.794], [0.736, -0.111, 14.338], [8.892, 6.281, 17.849], [0.722, 3.101, 14.871], [2.946, 6.393, 15.776]]}, "run_times": ["melt and quench of 2 cells with the learned potential PET-MAD, 64 runs (162 atoms): 2,210 to 11,181 s each on 4 vCPUs (AMD EPYC, Intel Xeon).", "r²SCAN relaxation, 127 runs (162 atoms): 112 to 1,257 s each on 16 vCPUs (AMD EPYC, Intel Xeon).", "HSE06 single point, 4 runs (162 atoms): 539 to 985 s each on 16 vCPUs (AMD EPYC, Intel Xeon)."]}